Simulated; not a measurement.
{"formula": "Ba2GeS4", "space_group": "Pnma", "property": "point defect", "of": {"defect": "Ho on Ba's site", "site_is_one_of": [["Ba", "4c", 0.0186, 0.25, 0.1704], ["Ba", "4c", 0.3738, 0.25, 0.9179]]}, "method": {"name": "r²SCAN+rVV10 supercell at one k-point, searched from several starting structures in PBEsol, corrected for its size, and set against HSE06's band edges, with the 4f electrons of Ho held in the core, as many as Ho³⁺ has", "program": "VASP 6.6.1, with our DFT code for the band edges and the permittivity, and pydefect 0.10.1 for the correction", "known_error": "This sort of defect wasn't checked systematically, but donors' levels deeper than 0.1 eV were 0.4 eV from measured ones on average, and anion vacancies' 0.6 eV; any level at which the 4f shell of Ho gains or loses an electron is missing, and so is any charge that needs one; formation energies were 0.5 eV off for Schottky and Frenkel pairs, nearly all in halides, and a like calculation of neutral oxygen vacancies was 0.8 eV off."}, "notes": ["Charges from +1 to −1 were calculated, in a supercell of 56 atoms whose images lie 11.3 Å apart. There, at one mean-value k-point, away from Γ, VASP relaxed twelve defect structures with PBEsol, and then, with r²SCAN+rVV10, the best at each charge that the defect held. A relaxation stops, often at its first step in the second functional, once it is predicted to gain under 4 meV more in the first or 8 meV in the second, and that gain is counted. One that runs out of steps may have up to 50 meV left. The size correction (after Kumagai and Oba) uses a static permittivity of 13 to 21 by axis.", "Only the nearest neighbours are listed, so longer bonds may be left out.", "The remaining notes are on the crystal's structure and ground state.", "A real form can lie above another if it is made at high pressure or temperature. DFT can also misrank two forms, as r²SCAN puts rutile above anatase, and hcp Co above bcc.", "The gap in r²SCAN+rVV10 is typically 20 to 30% too narrow, by our tests."], "caution": "Some of these results are doubtful; see the notes after them.", "structure": {"cell": {"a": 8.963, "b": 6.831, "c": 12.279}, "sites": [["Ba", "4c", 0.0186, 0.25, 0.1704], ["Ba", "4c", 0.3738, 0.25, 0.9179], ["Ge", "4c", 0.2725, 0.25, 0.5754], ["S", "4c", 0.0161, 0.25, 0.9048], ["S", "4c", 0.1877, 0.25, 0.4062], ["S", "8d", 0.1743, 0.5131, 0.6471]], "relaxed_in": "r²SCAN+rVV10", "starting_structure": "a measured one from the Crystallography Open Database"}, "values": {"stable_charges": null, "transition_levels": null, "formation_energy_with_fermi_level_at_valence_band_top_eV": null, "formation_energy_with_fermi_level_in_mid_gap_eV": null}, "ground_state": {"method": "r²SCAN+rVV10", "program": "our DFT code", "energy_above_hull_meV_per_atom": 15, "magnetic_order": "none"}, "notes_on_the_results": {"notes": ["The perfect crystal gains by a distortion that a defect or a carrier set off in another calculation, so it is probably unstable at 0 K, and these numbers are for the undistorted form.", "The band edges are HSE06's, by our DFT code, 3.4 eV apart. Aligned by the mean electrostatic potential, HSE06's valence-band top lies 0.38 eV below r²SCAN+rVV10's, and its conduction-band bottom 0.23 eV above r²SCAN+rVV10's, whose gap is 2.76 eV with the supercell's settings. Unless it is said below, a deep level stays put while those edges move, so its depth changes by that edge's shift.", "The defect's levels aren't settled, since at a charge of −1 the whole cell rearranged. Started from the same rearrangement, the perfect supercell gains nothing that matters in PBEsol, so the rearrangement is the defect's own, and reaches too far for this cell.", "The study goes on without counting those runs of the defect, so none of the numbers below is settled. That leaves no calculated state at a charge of −1, though one there may be stable. It may lie far lower, so any formation energy below may be far too high, and any charge beyond those that were calculated is a guess. As the Fermi level rises through the gap, the defect's charge goes from +1 to 0. (+1/0) lies 2.80 eV above the valence-band top and 0.56 eV below the conduction-band bottom. A missing state could only deepen the donor level.", "At a charge of +1, it has 6 S at 2.73 to 2.83 Å and 1 Ge at 3.05 Å, where Ba had 8 S at 3.21 to 3.55 Å and 1 Ge at 3.57 Å (of which 2 S are now 4.14 to 4.36 Å away), and lies 1.1 Å off the site, and 2 S atoms have moved 0.8 Å towards the defect's site. At a charge of 0, with one unpaired electron and 70% of the atoms' spin on one Ge, one Ho and two S, it has 6 S at 2.66 to 2.89 Å and 1 Ge at 3.09 Å, where Ba had 8 S at 3.21 to 3.55 Å and 1 Ge at 3.57 Å (of which 2 S are now 4.16 to 4.30 Å away), and lies 1.1 Å off the site, and one S atom has moved 1.0 Å towards the defect's site.", "Formation energy, not settled: 1.29 eV with the Fermi level in mid-gap (−0.40 eV at the valence-band top and 2.41 eV at the conduction-band bottom), under the conditions of growth that favour the defect most, with chemical potentials, counted from the elements at 0 K, of −5.06 eV for Ho and −4.58 eV for Ba, in equilibrium with elemental Ge, solid BaGeS₃ from the Materials Project and solid BaHo₂S₄ from the Materials Project. Where the energy is below zero, the defect would form until it had moved the Fermi level.", "At a charge of 0 the defect can capture a hole from the valence-band top, which frees 2.80 eV. Its luminescence isn't settled, since its levels aren't, so these numbers are only for information. The atoms then move, by 3.6 amu^½ Å in mass-weighted distance, and give 0.59 eV to phonons, so the emission peaks at 2.21 eV. Of that relaxation, 0.19 eV is the correction for the cell's size, mostly for the ions' polarisation beyond it. The motion and its forces are only those within the cell. By the forces that set off that motion, the phonons' mean energy is 35 meV, and so the Huang–Rhys factor is 17. That makes the band 0.34 eV wide at half its height in the cold, and 0.44 eV at 300 K. The two states' parabolas cross 2.1 eV up, which is the classical barrier to capture without light. Any error in HSE06's gap passes into these energies.", "At a charge of +1 and −1 at least one starting structure didn't settle, or rearranged the whole cell, and is left out. It didn't settle on every site, so a lower one may have been missed. The 4f electrons of Ho are held in the core, so any band edge, level or trapping that they would bring is left out. Not every starting structure settled in the search for a distortion that traps an electron at a charge of +1, so a lower state at a charge of 0 may have been missed.", "These further numbers aren't settled. A state at a charge of −1 isn't counted, since the whole cell rearranged. If it is counted, then by r²SCAN+rVV10's own states, at +1, 0 and −1, (+1/−1) lies 1.28 eV below the conduction-band bottom.", "The remaining notes are on the crystal's structure and ground state.", "The crystal lies 15 meV per atom above another structure of this formula, one built by analogy with a form of Sr₂GeS₄, in space group P2_1/m."]}, "run_times": {"this_property": ["Our DFT code, r²SCAN single point (28 atoms, 18 k-points): 24 s on 4 vCPUs (AMD EPYC).", "Our DFT code, r²SCAN single point (28 atoms, 48 k-points): 8 s on 16 vCPUs (AMD EPYC).", "Our DFT code, r²SCAN single point with band energies, 2 runs (28 atoms, 18 k-points): 13 s (bands at 19 k-points) and 22 s (bands at 44 k-points) on 16 vCPUs (AMD EPYC).", "Our DFT code, HSE06 single point with band energies (28 atoms, 18 k-points, bands at 1 k-point): 3.6 min on 32 vCPUs (AMD EPYC).", "Our DFT code, r²SCAN single point with band energies (28 atoms, 32 k-points, bands at 4 k-points): 14 s on 16 vCPUs (AMD EPYC).", "Our DFT code, r²SCAN DFPT Γ-point phonons, permittivity and Born charges with their ground state (28 atoms, 24 k-points, further k-points of its own for the field's response): 3.8 min on 16 vCPUs (AMD EPYC).", "pydefect, finite-size charge corrections, 15 runs: 2 to 3 s each on 4 vCPUs (AMD EPYC), summing to 36 s.", "Its runs, timed or not, include those on the perfect crystal, and any on an element, but not those behind its hull of competing phases."]}}